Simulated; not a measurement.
{"formula": "Zr4MnNi", "space_group": "I422", "property": "magnetocrystalline anisotropy and orbital moments", "method": {"name": "r²SCAN with spin–orbit coupling, in the projected form, by second variation, summed by tetrahedra", "program": "dft", "known_error": "On 20 ferromagnetic metals in our tests, given their measured structures and orders, it had the measured easy direction for 16 and the anisotropy constant within a factor of two for 10, but another order can reverse its sign. r²SCAN has no unique form for spins that can tilt. On 60 random magnets with small cells, in the DFT code but with smearing, older PAW data and coarser k-meshes, the spin–orbit part in its multicollinear form, which we trust less, differed from the projected form's by a median of 21%, and had the other sign for 6. In the projected form, second variation came within 10% of self-consistent runs for 56 of the 58 of those that had both."}, "notes": ["The anisotropy is for 0 K, and includes the dipolar energy. We haven't tested the orbital moments against measurements.", "The remaining notes are on the crystal's structure and ground state.", "r²SCAN can give a metal moments that are too large, or that the real one lacks, and can choose the wrong order."], "caution": "The crystal's structure or ground state is in some doubt; see the notes after the results.", "values": {"anisotropy_constant_MJ_per_m3": -0.79, "anisotropy_energy_meV_per_magnetic_atom": -0.57, "easy_plane_at_right_angles_to": "c", "direction_is_clear_of_the_k_point_error": true, "orbital_moments_μB": {"spins along c": {"Zr": -0.008, "Mn": -0.006}, "spins along [110]": {"Zr": -0.013, "Mn": -0.001}}}, "structure": {"cell": {"a": 6.61, "c": 5.274}, "sites": [["Zr", "8j", 0.3371, 0.8371, 0.25], ["Mn", "2a", 0, 0, 0], ["Ni", "2b", 0, 0, 0.5]], "relaxed_in": "r²SCAN", "starting_structure": "a calculated one from the Alexandria database"}, "ground_state": {"method": "r²SCAN", "program": "dft", "energy_above_hull_meV_per_atom": 52, "magnetic_order": "antiferromagnetic"}, "notes_on_the_results": {"notes": ["In the calculated order, spins are parallel out to 5.27 Å, and opposed in half of the Mn–Mn pairs at 5.37 Å and in all at 6.61 Å. The real crystal's pattern can be another.", "Spin–orbit coupling is added to the collinear state by second variation. In r²SCAN the spin moments within atomic spheres are Zr ±0.28 and 0.00; Mn ±3.08 μB.", "The spins lie in the plane at right angles to c. Along c they cost 0.57 meV per magnetic atom more, so K = −0.79 MJ/m³, to within about 0.01 from the k-points and how they are summed. Within the plane, [110] is easier than [1 −1 0] by 0.10 meV per magnetic atom. The order has less symmetry than the crystal, and this is for the domain whose spins are reversed by the shortest step along [1 −1 1] and kept by that along [111].", "In meV per magnetic atom, the energy along [110] less that along c is made of −0.58 from spin–orbit coupling in second variation with smearing, −0.01 from removing the smearing and +0.02 from the dipolar fields between the atoms (without a sample's shape). Half the change in each element's spin–orbit energy is Zr −0.35, Mn −0.18, Ni −0.05. That splits what two elements cause together equally between them, and would add up to the first part if second order were exact.", "Orbital moments are means over a site's atoms, projected on orthogonalised (Löwdin) atomic orbitals, in second variation, and positive where parallel to the atom's spin.", "The dipolar part is summed over the spin density of the run without spin–orbit coupling. It leaves out each atom's field on itself, taking an atom to be all the points that lie nearest to it.", "In its projected form, r²SCAN sees the spin density only along the direction that is being tested, so a tilt of the spins away from that direction has no exchange field.", "The finest k-mesh has 1,568 points. The directions' energies are summed on it by tetrahedra, which have no smearing but converge more slowly with the k-mesh. The density, the spin and orbital moments and the elements' shares have a Gaussian smearing of 0.1 eV. The PAW data and the cutoff, of 528 eV, are the defaults of the DFT code.", "The remaining notes are on the crystal's structure and ground state.", "In its magnetic order, a distortion strains the crystal by up to 1.8% and shifts atoms by up to 0.03 Å, which is averaged out in the structure that is given."]}, "run_times": {"this_property": ["r²SCAN single point (12 atoms, 196 k-points, spin-polarised): 2.1 min on 8 vCPUs (Intel Xeon).", "NumPy and SciPy, dipolar sum over the spin density: 8 s on 8 vCPUs (Intel Xeon).", "r²SCAN single point with force-theorem magnetic anisotropy, continued from the converged state (12 atoms, 196 k-points, 1,568-point k-mesh for the non-self-consistent bands, spin-polarised): 8.7 min on 8 vCPUs (Intel Xeon).", "Together these used 87 vCPU-minutes."]}}